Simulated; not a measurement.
{"formula": "KSrReH9", "space_group": "Pnma", "property": "band gap", "method": {"name": "HSE06, without phonons or spin–orbit coupling, but for the values that name the coupling", "program": "dft", "known_error": "In our tests HSE06 closed several narrow gaps, of up to 0.3 eV, and an optical one of 0.75 eV. A zero can also be false where the real crystal has a lower symmetry."}, "values": {"band_gap_eV": 0.0, "band_gap_with_spin_orbit_eV": 0.0}, "structure": {"cell": {"a": 9.462, "b": 5.206, "c": 10.513}, "sites": [["K", "4c", 0.036, 0.25, 0.16], ["Sr", "4c", 0.127, 0.25, 0.573], ["Re", "4c", 0.2656, 0.25, 0.8672], ["H", "4c", 0.0915, 0.25, 0.842], ["H", "4c", 0.3625, 0.25, 0.0181], ["H", "4c", 0.3567, 0.25, 0.7283], ["H", "8d", 0.101, 0.5117, 0.3709], ["H", "8d", 0.1875, 0.0328, 0.9679], ["H", "8d", 0.215, -0.0021, 0.7754]], "relaxed_in": "r²SCAN", "starting_structure": "a guess, made by putting other elements into another crystal's structure, and relaxing or resizing it with learned potentials"}, "ground_state": {"method": "r²SCAN", "program": "dft", "energy_above_hull_meV_per_atom": 59, "band_gap_eV": 0.0, "band_gap_with_spin_orbit_eV": 0.0, "magnetic_order": "none"}, "notes_on_the_results": {"notes": ["When HSE06 is made self-consistent with spin–orbit coupling, there is still no gap.", "The remaining notes are on the crystal's structure and ground state.", "The ground state's Fermi level lies about 0.6 eV above a gap of about 4.5 eV, with 4 electrons between them for every 48 atoms."]}, "run_times": {"this_property": ["HSE06 single point with band energies (48 atoms, 45 k-points, bands at 10 k-points): 75 s on 32 vCPUs (Intel Xeon).", "HSE06 single point (48 atoms, 45 k-points): 33 s on 32 vCPUs (Intel Xeon).", "r²SCAN+SOC single point with band energies (48 atoms, 60 k-points, with a search for the band edges over many further k-points): 3.0 min on 16 vCPUs (Intel Xeon).", "HSE06+SOC single point with band energies (48 atoms, 45 k-points, bands at 4 k-points): 13 min on 8 vCPUs (Intel Xeon).", "Together these used 3.5 vCPU-hours."]}}